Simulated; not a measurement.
{"formula": "VCr4Ir5", "space_group": "P4/mmm", "property": "orbital make-up of the electronic states", "method": {"name": "r²SCAN, with Löwdin's projections of the states", "program": "our DFT code", "known_error": "In our tests on 61 crystals, our DFT code and VASP agreed within 0.05 eV on a centre and 1 point on a share nine times in ten, but another choice of orbitals often changes a share by 10 to 60% of itself, and typically moves a centre by 0.1 eV, or by 0.3 for an early metal's d and 0.7 for a metal's p."}, "notes": ["Our DFT code projects the states on free atoms' orbitals, made orthogonal by Löwdin's method, and our own script averages over energy, so counts and shares are approximate.", "A shell's centre is the mean energy of the middle 80% of its filled states, over all its element's atoms, and its marks are the means around their 10% and 90% points. Its count includes its share of the bonds, so a formally empty shell has one too.", "Energies are from the Fermi level, and states are counted down to −12 eV, or −17 for V 3d and Cr 3d. A shell may have gaps between its marks, so its centre is a mean and needn't be a level. Weight in a distant band can pull a mark far out, and the centre too.", "Densities of states are of both spins, and are converged to about 5%, except beside narrow peaks and in dips. Those at the Fermi level are averaged over about 0.1 eV, so beside a steep edge they take in its tail.", "The rest of the states lies in shells that aren't named, such as most elements' outer s, or in no orbital, as between the atoms. Most metals' empty p shells aren't projected on, so their neighbours' counts and shares take in part of that weight.", "These states are calculated without spin–orbit coupling, which would split Ir 5d.", "The remaining notes are on the crystal's structure and ground state.", "r²SCAN puts the magnetic metals Cr, Fe and Co too low in energy beside many of their compounds, so one that has been made can seem unstable, most of all where that element is among its competing phases.", "r²SCAN can give a metal moments that are too large, or that the real one lacks, and can choose the wrong order.", "r²SCAN's large moments on Cr made several metals' volumes over 5% too large in our tests."], "caution": "The crystal's structure or ground state is in some doubt; see the notes after the results.", "structure": {"cell": {"a": 2.72, "c": 18.427}, "sites": [["V", "1a", 0, 0, 0], ["Cr", "2g", 0, 0, 0.1996], ["Cr", "2g", 0, 0, 0.3999], ["Ir", "1d", 0.5, 0.5, 0.5], ["Ir", "2h", 0.5, 0.5, 0.0976], ["Ir", "2h", 0.5, 0.5, 0.2996]], "relaxed_in": "r²SCAN", "starting_structure": "a calculated one from the Alexandria database"}, "values": {"filled_shells": {"V 3d": {"electrons_per_atom": 3.9, "centre_eV": -2.17, "lower_mark_eV": -5.2, "upper_mark_eV": -0.2}, "Cr 3d": {"electrons_per_atom": 5.0, "centre_eV": -2.02, "lower_mark_eV": -4.9, "upper_mark_eV": -0.4}, "Ir 5d": {"electrons_per_atom": 7.9, "centre_eV": -3.28, "lower_mark_eV": -5.4, "upper_mark_eV": -0.9}}, "states_at_the_fermi_level_per_eV_per_atom": 1.13, "mean_states_per_eV_per_atom_in_ranges_from_the_fermi_level": {"−1.5 to 0 eV": 1.31, "−0.3 to 0 eV": 1.23, "0 to 0.3 eV": 0.86, "0 to 1.5 eV": 0.6}, "shares_at_the_fermi_level_percent": {"Cr 3d": 37, "Ir 5d": 33, "V 3d": 13, "the rest": 17}, "states_at_the_fermi_level_per_eV_per_atom_of_its_element": {"V 3d": 1.44, "Cr 3d": 1.05, "Ir 5d": 0.75}}, "ground_state": {"method": "r²SCAN", "program": "our DFT code", "energy_above_hull_meV_per_atom": 20, "magnetic_order": "antiferromagnetic", "kind_of_order_is_decided_in_this_method": false}, "notes_on_the_results": {"notes": ["Within 1.5 eV of the Fermi level the density of states, per eV and atom and averaged over about 0.1 eV, is highest (1.67) at −0.70 eV. Within 1.5 eV of the Fermi level it is lowest (0.41) at +0.95 eV.", "The remaining notes are on the crystal's structure and ground state.", "The magnetic order is undecided, since the lowest states are too close to rank with confidence."]}, "run_times": {"this_property": ["Our DFT code, r²SCAN single point with density of states (20 atoms, 243 k-points, 1,156-point k-mesh for the density of states, spin-polarised): 99 s on 16 vCPUs (Intel Xeon)."]}}